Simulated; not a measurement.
{"formula": "Cu2ZrSe2S", "space_group": "C2/m", "property": "effective masses", "method": {"name": "r²SCAN without spin–orbit coupling or phonons, as the bare bands' conductivity masses, averaged over each edge's carriers at 300 K", "program": "The DFT code and BoltzTraP2 26.3.1"}, "notes": ["A carrier's mass is the harmonic mean over directions.", "The distance to the next band is the least at one k-point, among the states within 0.1 eV of the edge.", "Coordinates of k are in the reciprocal axes of the conventional cell.", "The remaining notes are on the crystal's structure and ground state.", "r²SCAN puts Cu's and Ag's filled d levels too high, so such a compound's gap is typically 0.6 to 1.1 eV too narrow, and can close."], "caution": "Some of these results are doubtful; see the notes after them.", "structure": {"cell": {"a": 19.306, "b": 3.839, "c": 6.833, "beta": 99.41}, "sites": [["Cu", "4i", 0.0487, 0, 0.1611], ["Cu", "4i", 0.2916, 0, 0.5632], ["Zr", "4i", 0.3537, 0, 0.9669], ["Se", "4i", 0.078, 0, 0.8173], ["Se", "4i", 0.2463, 0, 0.2172], ["S", "4i", 0.4096, 0, 0.6732]], "relaxed_in": "r²SCAN", "starting_structure": "a calculated one from the Open Quantum Materials Database"}, "values": {"electron_mass_mₑ": 0.69, "electron_masses_by_direction_mₑ": {"along b": 0.35, "at 24° from [101]": 0.97, "at 28° from [10−1]": 2.4}, "electron_density_of_states_mass_mₑ": 0.9, "effective_density_of_conduction_states_at_300_K_per_cm3": 2.1e+19, "conduction_bottom_at": "zone-boundary point k = (0, 0, 0.5)", "distance_to_the_next_conduction_band_eV": 0.52, "hole_mass_mₑ": 0.67, "hole_masses_by_direction_mₑ": {"along b": 0.33, "at 15° from c": 1.2, "at 15° from the normal to the bc plane": 1.6}, "hole_density_of_states_mass_mₑ": 0.8, "effective_density_of_valence_states_at_300_K_per_cm3": 1.8e+19, "valence_top_at": "Γ", "distance_to_the_next_valence_band_eV": 0.11}, "ground_state": {"method": "r²SCAN", "program": "dft", "energy_above_hull_meV_per_atom": 9, "magnetic_order": "none"}, "notes_on_the_results": {"notes": ["The gap of these bands, 0.59 eV, is well under HSE06's with spin–orbit coupling, 1.08, so their edges may be other states than the real ones, or have other shapes.", "The remaining notes are on the crystal's structure and ground state.", "The crystal lies 9 meV per atom above another structure of this formula, one from OQMD in space group C2/m too but with its atoms arranged differently."], "on_the_method": {"known_error": "These bands' gap is far from HSE06's, which our tests don't cover, and a light band's mass can then be off by a factor of two or more."}}, "run_times": {"this_property": ["r²SCAN single point with band energies, 6 runs (12 atoms, 96 k-points): from 9 s (bands at 64 k-points) to 30 s (bands at 320 k-points) on 16 vCPUs (AMD EPYC), summing to 2.0 min.", "BoltzTraP2, band interpolation and Boltzmann transport (12 atoms, 7 bands, 600 irreducible k-points): 28 s on 4 vCPUs (Intel Xeon).", "Together these used 34 vCPU-minutes."]}}